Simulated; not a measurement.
{"formula": "LiTi2O4", "space_group": "Fd-3m", "property": "the optical frequencies, with the atoms that move in each", "method": {"name": "lattice dynamics at Γ, starting from the crystal as relaxed in r²SCAN0", "program": "Our DFT code for the ground state", "in_general": "The harmonic frequencies at the zone centre of the primitive cell are calculated in the ground state's own method and magnetic order, for a metal or an insulator. They leave out the longitudinal shift, anharmonicity and the rest of the zone, so they can't show that a crystal is stable. Against 15 or more crystals' measurements, r²SCAN's and HSE06's highest frequency was typically 2 or 3% off, more if soft. Our DFT code gives the force constants, or VASP the forces on displaced atoms, from which our own scripts take them. The scripts impose the crystal's symmetry and the acoustic sum rule, and find the modes."}, "values": {"lowest_optical_vibration_at_Γ_in_cm⁻¹": null, "highest_vibration_at_Γ_without_the_longitudinal_shift_in_cm⁻¹": null}, "structure": {"origin_choice": 2, "cell": {"a": 8.407}, "sites": [["Li", "8a", 0.125, 0.125, 0.125], ["Ti", "16d", 0.5, 0.5, 0.5], ["O", "32e", 0.2634, 0.2634, 0.2634]], "relaxed_in": "r²SCAN0", "starting_structure": "a measured one from the Crystallography Open Database"}, "notes_on_the_results": {"notes": ["Optical vibrations: no result. Its electrons found their state only from a start with a U, so the response's own runs could settle in another."], "on_the_method": {"caveats": ["Its ground state is ferrimagnetic by opposed spins, unequal in size or number, on sites that are all alike in the starting structure."]}}}